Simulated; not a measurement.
{"formula": "GePN3", "space_group": "P2_1", "property": "band gap", "method": {"name": "HSE06, without phonons or spin–orbit coupling, but for the values that name the coupling", "program": "dft"}, "notes": ["HSE06's band edges were sought on its k-mesh, at points where the ground state's bands lie at or near their edges, and where its own levels pointed to a narrower gap. So a place that symmetry doesn't fix is usually taken from those bands, and is only rough.", "Coordinates of k are in the reciprocal axes of the conventional cell."], "structure": {"cell": {"a": 5.356, "b": 4.762, "c": 5.384, "beta": 119.51}, "sites": [["Ge", "2a", 0.1813, 0, 0.1927], ["P", "2a", 0.4927, 0.511, 0.1578], ["N", "2a", 0.1746, 0.633, 0.0823], ["N", "2a", 0.2664, 0.0923, 0.5392], ["N", "2a", 0.4295, 0.1683, 0.0763]], "relaxed_in": "r²SCAN", "starting_structure": "a calculated one, made by putting other elements into a structure from the Materials Project or the Crystallography Open Database and relaxing it with the learned potential PET-OMat"}, "values": {"band_gap_eV": 5.49, "gap_type": "indirect", "valence_top_at": "near k = (0, 0.38, 0)", "conduction_bottom_at": "Γ", "least_direct_gap_eV": 5.52, "least_direct_gap_at": "near k = (0.1, 0.44, −0.15)", "band_gap_with_spin_orbit_eV": 5.49}, "ground_state": {"method": "r²SCAN", "program": "dft", "energy_above_hull_meV_per_atom": 24, "band_gap_eV": 4.43, "magnetic_order": "none"}, "notes_on_the_results": {"notes": ["Spin–orbit coupling doesn't change the gap in r²SCAN on this structure, and so is taken not to change HSE06's."], "on_the_method": {"known_error": "In our tests on crystals other than halides to which it gave 4 to 6 eV, HSE06 missed 14 measured band gaps by 0.4 eV on average, nearly always too narrow, and 28 edges of absorption by as much, either way."}}, "run_times": {"this_property": ["HSE06 single point with band energies (10 atoms, 48 k-points, bands at 7 k-points): 15 s on 16 vCPUs (AMD EPYC).", "r²SCAN+SOC single point with band energies (10 atoms, 96 k-points, with a search for the band edges over many further k-points): 23 s on 16 vCPUs (AMD EPYC).", "Together these used 10 vCPU-minutes.", "Of these, the runs added for a study of the band edges with spin–orbit coupling (methods run: r²SCAN+SOC) used 6.1 vCPU-minutes.", "A calculation may also rest on runs that weren't added for it."]}}